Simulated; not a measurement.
{"formula": "Li2LaPuO2Se2", "space_group": "P4mm", "property": "band gap", "method": {"name": "HSE06, without phonons or spin–orbit coupling", "program": "dft", "known_error": "We have no test on such magnets, and in our tests on four magnetic dioxides of actinides HSE06 missed the measured gap by 0.3 eV on average."}, "notes": ["HSE06 with spin–orbit coupling isn't set up here for magnets.", "Spin–orbit coupling, which is left out, splits a partly filled f shell, and may change this gap markedly.", "The remaining notes are on the crystal's structure and ground state.", "A partly filled 5f shell has several states in r²SCAN, and a calculation can end in one that is up to 0.1 eV per atom above the lowest, with another gap and another ranking of the magnetic orders.", "r²SCAN puts the filled 5f levels of plutonium too high and the empty ones too low, so the real gap may be much wider than r²SCAN's.", "The ground state's two gaps alone don't show whether spin–orbit coupling has inverted the bands.", "r²SCAN can choose the wrong magnetic order, or give one to a crystal that really has none."], "caution": "Some of these results are doubtful; see the notes after them.", "values": {"band_gap_eV": 2.6, "gap_type": "direct", "valence_top_at": "Γ", "conduction_bottom_at": "Γ", "least_direct_gap_eV": 2.6, "band_gap_with_spin_orbit_eV": null}, "structure": {"cell": {"a": 4.05, "c": 9.022}, "sites": [["Li", "2c", 0.5, 0, 0], ["La", "1a", 0, 0, 0.3699], ["Pu", "1b", 0.5, 0.5, 0.6372], ["O", "2c", 0.5, 0, 0.5079], ["Se", "1a", 0, 0, 0.8302], ["Se", "1b", 0.5, 0.5, 0.1742]], "relaxed_in": "r²SCAN", "starting_structure": "a calculated one from the Open Quantum Materials Database"}, "ground_state": {"method": "r²SCAN", "program": "dft", "energy_above_hull_meV_per_atom": 12, "band_gap_eV": 0.63, "band_gap_with_spin_orbit_eV": 0.34, "magnetic_order": "ferromagnetic", "kind_of_order_is_decided_in_this_method": false}, "notes_on_the_results": {"notes": ["Both edges belong to the majority spin.", "The conduction bands are as low at Z, to within 0.01 eV.", "HSE06's state is the lower of two that were found with the d or f orbitals filled differently, by 2 meV per atom.", "The remaining notes are on the crystal's structure and ground state.", "The ground state's moments on plutonium are the spins alone, without the orbital moments that spin–orbit coupling brings. The real moments on plutonium, and their order, may be quite different, or they may vanish.", "The magnetic order is undecided, since an order that lay near or below parallel spins in rougher runs has no final run on this structure.", "A distortion to a lower symmetry shifts atoms by up to 0.01 Å, which is averaged out in the structure that is given."]}, "run_times": {"this_property": ["HSE06 single point with band energies, 2 runs (8 atoms, 75 k-points, bands at 12 k-points, spin-polarised): 2.0 to 3.4 min each on 16 vCPUs.", "PBEsol+U single point, 2 runs (8 atoms, 18 k-points, spin-polarised): 15 to 16 s each on 4 vCPUs (Intel Xeon).", "PBEsol+U search for the lowest filling of the orbitals (8 atoms, 18 k-points, spin-polarised, light settings): 36 s on 4 vCPUs (Intel Xeon).", "Together these used 91 vCPU-minutes."]}}